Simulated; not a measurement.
{"formula": "Ag4Cu2F9", "space_group": "C2/c", "property": "magnetic ground state among collinear orders", "method": {"name": "r²SCAN+U (U = 3 eV on Cu)", "program": "dft", "known_error": "It can choose the wrong order, or give one to a crystal that really has none, and on three antiferromagnets of divalent Cu in our tests, r²SCAN with a U made the strongest coupling 1.3 to 1.9 times the measured one. Its competing phases and elements may have used any of our builds. Put on one zero, their energies agreed within 0.13 meV per atom in nine of ten, but about one magnetic run in fifty ended in another state."}, "notes": ["The moments are spins alone, and a site's is that within a sphere whose radius is about 0.4 of its atom's shortest bond.", "A label such as Ag1 counts that element's sites, in the structure's order."], "caution": "Some of these results are doubtful; see the notes after them.", "values": {"magnetic_order": "ferromagnetic", "kind_of_order_is_decided_in_this_method": false, "net_moment_μB_per_formula_unit": 3.0, "magnetisation_T": 0.17, "site_moments_μB": {"Ag1": 0.13, "Ag2": 0.22, "Cu": 0.78, "F1": 0.08, "F2": 0.09, "F3": 0.07, "F4": 0.07, "F5": 0.07}, "spin_polarisation_at_fermi_level_percent": -100, "whole_band_gap_of_the_insulating_spin_eV": 2.14, "list_of_orders": [{"order": "parallel spins", "energy_meV_per_magnetic_atom": 0}, {"order": "spins opposed in all of the Cu–Cu pairs at 2.96 Å, none at 4.64 Å, none at 5.54 Å and none at 5.76 Å", "energy_meV_per_magnetic_atom": 1.1}, {"order": "spins opposed in none of the Cu–Cu pairs at 2.96 Å, all at 4.64 Å, none at 5.54 Å and none at 5.76 Å", "energy_meV_per_magnetic_atom": 3.4}, {"order": "parallel spins with the moments on Ag reversed", "energy_meV_per_magnetic_atom": 7.2}]}, "structure": {"cell": {"a": 10.099, "b": 5.537, "c": 15.161, "beta": 92.68}, "sites": [["Ag", "8f", 0.1601, -0.0031, 0.1848], ["Ag", "8f", 0.1759, 0.03, 0.9834], ["Cu", "8f", 0.0121, 0.4876, 0.8475], ["F", "4e", 0, 0.2661, 0.25], ["F", "8f", -0.0013, 0.1825, 0.5869], ["F", "8f", 0.1365, 0.3354, 0.7738], ["F", "8f", 0.1254, 0.3564, 0.0964], ["F", "8f", 0.176, 0.3618, 0.4238]], "relaxed_in": "r²SCAN+U (U = 3 eV on Cu)", "starting_structure": "a calculated one from the Alexandria database"}, "ground_state": {"method": "r²SCAN+U", "program": "dft", "energy_above_hull_meV_per_atom": 57}, "notes_on_the_results": {"notes": ["By their coarse meshes of k-points, the list's energies can be several meV off.", "The polarisation is averaged over about 0.1 eV, and is negative since it favours the minority spin.", "The magnetic order is undecided, since the lowest states are too close to rank with confidence. One of them has opposed spins and no net moment, and the values are for another. The pairs that F bridges at over 140° are Ag–F–Cu at 4.21 Å (144°).", "This is the lowest state found from 17 collinear starts. The list's distances and energies, per Cu, are from rougher runs with fewer k-points, on the structure relaxed from parallel spins. With the full k-points, and relaxed only where that promised a gain, the best other state lies 1.0 meV per Cu higher. The list leaves out further states, from +7.2 up.", "The electrons with a U may settle in several states, and this is the lowest that a search found in this cell.", "The ground state's Fermi level lies about 0.2 eV below a gap of about 1.7 eV, with 2 holes between them for every 30 atoms. It is a half-metal, with its gap in the majority spin.", "The crystal comes out as a metal with its U, which suits insulators: a U favours moments, and an order of charges or orbitals that would open a gap can be missed."]}}